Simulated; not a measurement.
{"formula": "CuGaS2", "space_group": "I-42d", "property": "Seebeck coefficient against doping and temperature", "of": {"carriers": "electrons"}, "method": {"name": "Boltzmann equation at a constant relaxation time, on r²SCAN's bands with spin–orbit coupling", "program": "The DFT code and BoltzTraP2 26.3.1", "known_error": "In our only tests with gaps over 1 eV in r²SCAN, on three oxides and TiCoSb, whose gaps reach 2.2 eV, it fell short of all 14 measured coefficients, typically by a third."}, "notes": ["BoltzTraP2 interpolated the bands from 144 k-points that symmetry leaves distinct, and misses further points near the edges by about 2 meV.", "Each mass is that of one parabolic band with as many electrons and the same conductivity or Seebeck coefficient.", "The values without an axis are for grains of all orientations side by side.", "While one sign of carrier conducts, the coefficient depends on how the relaxation time changes with energy, and not on its length. The second set of values has scattering in proportion to the density of states, which in doped crystals missed measurements by more, nearly always falling short, and sometimes had the wrong sign.", "Doping only moves the Fermi level in the static crystal's bands, which is crude at 10²¹ per cm³. Phonon drag and polarons are left out, and whether the crystal can be so doped or so heated isn't calculated.", "The remaining notes are on the crystal's structure and ground state.", "r²SCAN puts Cu's and Ag's filled d levels too high, so such a compound's gap is typically 0.6 to 1.1 eV too narrow, and can close."], "caution": "Some of these results are doubtful; see the notes after them.", "values": {"net_doping_per_cm3": [1e+18, 1e+19, 1e+20, 1e+21], "seebeck_coefficient_microvolt_per_K": {"300 K": [-274, -108, -30, null], "600 K": [-367, -182, -60, null], "900 K": [-425, -235, -92, null]}, "seebeck_coefficient_with_scattering_by_density_of_states_microvolt_per_K": {"300 K": [-222, -68, -6, null], "600 K": [-308, -128, -16, null], "900 K": [-360, -171, -29, null]}, "seebeck_coefficient_by_axis_microvolt_per_K": {"a": {"300 K": [-274, -109, -30, null], "600 K": [-367, -182, -60, null], "900 K": [-426, -236, -93, null]}, "c": {"300 K": [-274, -108, -30, null], "600 K": [-366, -182, -59, null], "900 K": [-424, -234, -91, null]}}, "conductivity_over_relaxation_time_1e18_per_ohm_m_s": {"300 K": [0.15, 1.4, 9.7, null], "600 K": [0.13, 1.3, 9.4, null], "900 K": [0.12, 1.2, 9.0, null]}, "conductivity_over_relaxation_time_by_axis_1e18_per_ohm_m_s": {"a": {"300 K": [0.14, 1.3, 9.6, null], "600 K": [0.13, 1.2, 9.3, null], "900 K": [0.12, 1.1, 8.8, null]}, "c": {"300 K": [0.15, 1.4, 10, null], "600 K": [0.14, 1.3, 9.7, null], "900 K": [0.12, 1.2, 9.2, null]}}, "undoped_seebeck_coefficient_microvolt_per_K": {"900 K": -489}, "undoped_seebeck_coefficient_with_scattering_by_density_of_states_microvolt_per_K": {"900 K": -687}, "undoped_seebeck_coefficient_by_axis_microvolt_per_K": {"a": {"900 K": -493}, "c": {"900 K": -483}}, "undoped_conductivity_over_relaxation_time_1e18_per_ohm_m_s": {"900 K": 0.0028}, "undoped_conductivity_over_relaxation_time_by_axis_1e18_per_ohm_m_s": {"a": {"900 K": 0.0028}, "c": {"900 K": 0.003}}, "undoped_carriers_of_each_sign_per_cm3": {"900 K": 2e+16}, "fermi_level_above_the_conduction_band_bottom_eV": {"300 K": [-0.01, 0.08, 0.34, null], "600 K": [-0.09, 0.05, 0.33, null], "900 K": [-0.19, 0.01, 0.31, null]}, "conductivity_mass_in_electron_masses": {"300 K": [0.19, 0.21, 0.29, null], "600 K": [0.21, 0.22, 0.3, null], "900 K": [0.23, 0.24, 0.31, null]}, "seebeck_mass_in_electron_masses": {"300 K": [0.18, 0.18, 0.22, null], "600 K": [0.19, 0.19, 0.22, null], "900 K": [0.2, 0.2, 0.24, null]}, "highest_power_factor_over_relaxation_time_1e10_W_per_m_K2_s": {"300 K": 1.6, "600 K": 4.5, "900 K": 8.5}, "doping_at_that_power_factor_per_cm3": {"300 K": 7e+18, "600 K": 2e+19, "900 K": 2e+20}, "seebeck_coefficient_at_that_power_factor_microvolt_per_K": {"300 K": -134, "600 K": -138, "900 K": -71}, "with_a_coefficient_of_at_least_100_microvolt_per_K": {"highest_power_factor_over_relaxation_time_1e10_W_per_m_K2_s": {"900 K": 8.0}, "doping_at_that_power_factor_per_cm3": {"900 K": 4e+19}, "seebeck_coefficient_at_that_power_factor_microvolt_per_K": {"900 K": -134}}, "gap_of_these_bands_eV": 1.24}, "structure": {"cell": {"a": 5.319, "c": 10.513}, "sites": [["Cu", "4a", 0, 0, 0], ["Ga", "4b", 0, 0, 0.5], ["S", "8d", 0.2501, 0.25, 0.125]], "relaxed_in": "r²SCAN", "starting_structure": "a measured one from the Crystallography Open Database"}, "ground_state": {"method": "r²SCAN", "program": "dft", "energy_above_hull_meV_per_atom": 0, "magnetic_order": "none"}, "notes_on_the_results": {"notes": ["The bands have a gap of 1.24 eV, against a gap of 1.25 eV without spin–orbit coupling.", "Within 0.3 eV of their bottom, the conduction bands have minima at Γ (one valley).", "The undoped values hang on the gap, and the coefficient above all on the assumption that electrons and holes have the same relaxation time. At 900 K they hold only for a perfect crystal, since a real one's defects can outnumber so few carriers. At 300 and 600 K the gap is too wide for the sums to give them.", "A null Seebeck coefficient at one doping is where the Fermi level would lie over 0.5 eV beyond the gap, which wasn't calculated.", "The highest power factor is sought among the dopings of 10¹⁷ to 10²¹ per cm³ that give the coefficient the carriers' own sign, and leave the Fermi level within 0.5 eV of the gap. At 900 K it is still rising at one of those limits. At 900 K its coefficient is under 100 μV/K in size, so the carriers' own conduction of heat would leave a poor thermoelectric."]}, "run_times": {"this_property": ["r²SCAN+SOC single point with band energies, 3 runs (8 atoms, 75 k-points): from 14 s (bands at 30 k-points) to 54 s (bands at 61 k-points) on 16 vCPUs, summing to 1.7 min.", "r²SCAN+SOC single point with band energies (8 atoms, 75 k-points, bands at 3 k-points): 57 s on 4 vCPUs (Intel Xeon).", "BoltzTraP2, band interpolation and Boltzmann transport (8 atoms, 12 bands, 144 irreducible k-points): 13 s on 4 vCPUs (AMD EPYC).", "BoltzTraP2, band interpolation and search for valleys (8 atoms, 12 bands, 144 irreducible k-points): 13 s on 4 vCPUs (AMD EPYC).", "Together these used 33 vCPU-minutes."]}}